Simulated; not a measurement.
{"formula": "Cd2SiAs4", "space_group": "Pnma", "property": "point defect", "of": {"defect": "Cd vacancy"}, "method": {"name": "r²SCAN supercell at one k-point, searched from several starting structures in PBEsol, corrected for its size, and set against HSE06's band edges", "program": "VASP 6.6.1, with our DFT code for the band edges and the permittivity, and pydefect 0.10.1 for the correction"}, "notes": ["Charges from +2 to −2 were calculated, in a supercell of 56 atoms whose images lie 10.4 Å apart. There, at one mean-value k-point, away from Γ, VASP relaxed eleven defect structures with PBEsol, and then, with r²SCAN, the best at each charge that the defect held. A relaxation stops, often at its first step in the second functional, once it is predicted to gain under 4 meV more in the first or 8 meV in the second, and that gain is counted. One that runs out of steps may have up to 50 meV left. The size correction (after Kumagai and Oba) uses a static permittivity of 15.3 to 17.7 by axis.", "Two or more of the vacancy's holes can bond the anions around it in many ways, and the search began from few of those. In our tests on cations' vacancies a wider one lowered some states by over 1 eV, and changed the stable charges of 25 of 38, mostly by adding a positive one low in the gap. So at the charges that hold that many holes the energy may be too high, and a stable charge or a level may be missing or wrong."], "values": {"host_band_gap_eV": 0.77, "stable_charges": [0, -1, -2], "further_charges_may_be_stable": true, "transition_levels": [{"charges": "0/-1", "above_valence_band_eV": 0.02, "below_conduction_band_eV": 0.75, "kind": "shallow acceptor"}, {"charges": "-1/-2", "above_valence_band_eV": 0.08, "below_conduction_band_eV": 0.69, "kind": "shallow acceptor"}], "formation_energy_with_fermi_level_at_valence_band_top_eV": {"0": 1.09, "-1": 1.11, "-2": 1.19}, "formation_energy_with_fermi_level_in_mid_gap_eV": 0.42, "growth_for_these_energies": {"favours_the_defect": "most", "chemical_potentials_from_elements_at_0_K_eV": {"Cd": -0.45}, "in_equilibrium_with": ["the phases into which the crystal would decompose, in its place", "elemental As", "solid CdAs₂ from the Materials Project"]}, "opposite_growth": {"chemical_potentials_from_elements_at_0_K_eV": {"Cd": -0.23}, "in_equilibrium_with": ["the phases into which the crystal would decompose, in its place", "solid CdAs₂ from the Materials Project", "solid Cd₃As₂ from the Materials Project"], "adds_to_formation_energy_eV": 0.22}}, "structure": {"cell": {"a": 7.279, "b": 7.362, "c": 12.652}, "sites": [["Cd", "8d", 0.0986, 0.0158, 0.13], ["Si", "4c", 0.4187, 0.25, 0.9195], ["As", "4c", 0.1049, 0.25, 0.9625], ["As", "4c", 0.1099, 0.25, 0.4264], ["As", "8d", 0.0389, -0.005, 0.673]], "relaxed_in": "r²SCAN", "starting_structure": "a guess, made by putting other elements into another crystal's structure, and relaxing or resizing it with learned potentials"}, "ground_state": {"method": "r²SCAN", "program": "our DFT code", "energy_above_hull_meV_per_atom": 6, "magnetic_order": "none"}, "notes_on_the_results": {"notes": ["Aligned by the mean electrostatic potential, HSE06's valence-band top lies 0.13 eV below r²SCAN's, and its conduction-band bottom 0.14 eV above r²SCAN's, whose gap is 0.50 eV with the supercell's settings. Unless it is said below, a deep level stays put while those edges move, so its depth changes by that edge's shift.", "The level (0/−1) is shallow: no deeper state of its hole was found by a search that began in PBEsol, and a hydrogen-like model with a calculated band mass of 0.4 free-electron masses binds it by roughly 0.02 eV. The level (−1/−2) is shallow: no deeper state of its hole was found by a search that began in PBEsol, and a hydrogen-like model with a calculated band mass of 0.4 free-electron masses binds it by roughly 0.078 eV.", "At a charge of −2, its 4 nearest As (at first 2.69 to 2.73 Å away) move by up to 0.2 Å inwards.", "These energies put the crystal 6 meV per atom above its competing phases of other formulas, which is within the functional's error, so it is taken as level with them, which narrows the chemical potentials' range or fixes them.", "With the Fermi level less than 0.18 eV below the conduction-band bottom its energy is below zero, so it would form until it had pushed the Fermi level back.", "The remaining notes are on the crystal's structure and ground state.", "At its size, the gap in r²SCAN is typically 20 to 40% too narrow, by our tests, and can be under half the real one."], "on_the_method": {"known_error": "This sort of defect wasn't checked systematically, but donors' levels deeper than 0.1 eV were 0.4 eV from measured ones on average, and anion vacancies' 0.6 eV; formation energies were 0.5 eV off for Schottky and Frenkel pairs, nearly all in halides, and a like calculation of neutral oxygen vacancies was 0.8 eV off."}}, "run_times": {"this_property": ["Our DFT code, r²SCAN single point (28 atoms, 18 k-points): 19 s on 4 vCPUs (Intel Xeon).", "Our DFT code, HSE06 single point with band energies (28 atoms, 24 k-points, bands at 4 k-points): 5.4 min on 32 vCPUs (Intel Xeon).", "Our DFT code, r²SCAN single point with band energies (28 atoms, 32 k-points, bands at 4 k-points): 17 s on 16 vCPUs (Intel Xeon).", "Our DFT code, r²SCAN DFPT Γ-point phonons, permittivity and Born charges with their ground state (28 atoms, 36 k-points, 144-point k-mesh for the density and further k-points of its own for the field's response): 10 min on 16 vCPUs (Intel Xeon).", "pydefect, finite-size charge corrections, 9 runs: 2 to 3 s each on 4 vCPUs (AMD EPYC), summing to 21 s.", "Its runs, timed or not, include those on the perfect crystal, and any on an element, but not those behind its hull of competing phases."]}}